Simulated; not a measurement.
{"formula": "BaGa2As2O7", "space_group": "R32", "property": "lattice thermal conductivity", "of": {"temperature_K": 300}, "method": {"name": "the phonons' Boltzmann equation with three-phonon, four-phonon and isotope scattering, and wave-like tunnelling between branches, on forces from r²SCAN", "program": "The DFT code, phono3py 4.13 and FourPhonon 1.3, with our own scripts for the force constants", "known_error": "In our tests near 300 K, some in PBEsol, crystals that were too anharmonic for this method or had imaginary modes came out at 0.3 to 4 times the measured value."}, "notes": ["The crystal is taken as perfectly ordered, and any mixing of its elements on one kind of site, as in a solid solution, would usually lower the conductivity, and greatly if their masses differ widely.", "An element's sites are numbered in the order in which the structure lists them.", "Wavevectors q are in the reciprocal axes of the conventional cell.", "The remaining notes are on the crystal's structure and ground state.", "The gap in r²SCAN is typically 20 to 30% too narrow, by our tests."], "caution": "Some of these results are doubtful; see the notes after them.", "values": {"conductivity_W_per_m_K": null}, "structure": {"cell": {"a": 5.357, "c": 25.048}, "sites": [["Ba", "3a", 0, 0, 0], ["Ga", "6c", 0, 0, 0.4296], ["As", "6c", 0, 0, 0.2302], ["O", "3b", 0, 0, 0.5], ["O", "18f", 0.019, 0.5953, 0.9336]], "relaxed_in": "r²SCAN", "starting_structure": "a calculated one, made by putting other elements into a structure from the Materials Project or the Crystallography Open Database and relaxing it with the learned potential PET-OMat"}, "ground_state": {"method": "r²SCAN", "program": "dft", "energy_above_hull_meV_per_atom": 0, "magnetic_order": "none"}, "notes_on_the_results": {"notes": ["The conductivity isn't settled, since the calculation gives its phonons a mean width of 41.5% of their frequencies, counting none as over 100%, which is too wide for the method, whose limit is 8%. That width may be the method's error, since the crystal has stiff bonds, with phonons up to 987 cm⁻¹, and where such bonds swing, as in a molecular ion, this method can overstate four-phonon scattering. Without four-phonon scattering, whose calculated rates are unsure once they are so high, the mean width would be 6.3%. The fitted force constants give no imaginary phonon.", "The solution itself came to 0.67 W/(m K), as a mean over directions. That and the figures below may be far off, and count as no values. In our tests, crystals that were too anharmonic mostly came out at 0.4 to 0.9 times their measured conductivities, but CuI at 4 times. The force constants were fitted to the forces in 118 randomly displaced supercells, with Born charges found by perturbation theory with r²SCAN.", "By direction, the solution came to 0.70 W/(m K) in the plane of a and b, and 0.61 along c.", "The heat capacity is 1.84 MJ/(m³ K). In displacements as large as classical thermal motion's, the cubic forces are 17% of the harmonic ones. The strongest bonds set that figure, which says little of a loosely held atom. Over all the modes, most of which carry little heat, the phonons' widths are on average 41.5% of their frequencies, and would be 6.3% without four-phonon scattering. Four-phonon collisions make 44% of the scattering of those that carry the heat.", "Half of the heat is carried by phonons below 271 cm⁻¹, and nine tenths below 711, in a spectrum that reaches 987 and whose widest gap runs from 333 to 514. Half is carried by free paths of over 0.36 nm, in modes that hold 7.5% of the heat capacity. Half is carried by phonons that are faster than 1.7 km/s, and half by those that live longer than 0.24 ps. These medians follow whichever modes still carry the heat, so more scattering can raise them.", "By frequency, in steps of 100 cm⁻¹ from zero, the shares of the heat are 20, 12, 25, 2, 0, 13, 13 and 13%. By branch, counted from the lowest at each wavevector, the first 6 carry 4, 3, 3, 1, 4 and 1%, and the other 30 together 85%.", "These are the 8 modes with the largest shares of the heat on this mesh of 729 wavevectors, each with its number of equivalent wavevectors, its frequency, speed and lifetime, and their joint share: branch 3 at q = (0, 0, 1/3), ×2, 19 cm⁻¹, 4.4 km/s, 1.3 ps, 1.2%; branch 33 at q = (0, 1/9, 1/3), ×6, 726 cm⁻¹, 8.2 km/s, 0.28 ps, 1.2%; branch 33 at q = (0, 1/9, 2/3), ×6, 698 cm⁻¹, 8.0 km/s, 0.27 ps, 1.1%; branch 33 at q = (1/9, 0, 1/3), ×6, 725 cm⁻¹, 8.2 km/s, 0.26 ps, 1.1%; branch 33 at q = (1/9, 0, 2/3), ×6, 696 cm⁻¹, 7.8 km/s, 0.26 ps, 1.1%; branch 1 at q = (0, 0, 1/3), ×2, 6 cm⁻¹, 1.7 km/s, 6.9 ps, 1.0%; branch 33 at q = (1/9, 1/9, 1), ×12, 705 cm⁻¹, 4.8 km/s, 0.29 ps, 0.9%; branch 3 at q = (0, 0, 2/3), ×2, 39 cm⁻¹, 4.3 km/s, 0.88 ps, 0.8%. The modes nearest Γ also stand for the longer waves that the mesh misses, so their shares, and those of the lowest frequencies, depend on the mesh. The four-phonon rates are sampled at random, so the lifetime and share of a mode that is scattered mostly that way can be far off.", "It would be 93% higher without four-phonon scattering, the same with one isotope of each element, and the same by relaxation times. The rise without four-phonon scattering is more than those collisions' share suggests, partly since it rests on modes with little other scattering, which are sampled coarsely. Tunnelling between modes gives 83% of it, or 0.55 W/(m K), which is left out of the shares of the heat above. In grains of 100 nm, whose walls scatter every phonon, it is 0.67 W/(m K), or 100% as much. That includes 0.55 W/(m K) of tunnelling, which was calculated again with the walls' scattering added to the modes' widths. Of the heat in those grains, tunnelling aside, half is carried below 271 cm⁻¹ and nine tenths below 711, and the lowest three branches carry 10%. With tunnelling, the conductivity within such a grain is 0.70 W/(m K) along a, 0.70 along b and 0.61 along c. Tunnelling isn't calculated again for the mean values without four-phonon scattering and with one isotope of each element, but is held at 0.55 W/(m K).", "By the fitted force constants, the lowest optical mode at Γ is 44 cm⁻¹, moving the atoms mostly perpendicular to c, with 45% of its kinetic energy on O (30% on O2 and 15% on O1), 30% on As and 24% on Ga; and the lowest mode of the waves that double the cell, at q = (0, 1/2, 1), is 18 cm⁻¹, moving the atoms mostly perpendicular to c, with 38% of its kinetic energy on Ba, 29% on O (25% on O2), 17% on As and 15% on Ga. Under 40 cm⁻¹ the fit can be off by tens of cm⁻¹, and can hide a weak instability. A mode can be low because its atoms are heavy, so these shares needn't show which atom is held most loosely.", "At 300 K its phonons are strongly damped. Heat then also shifts their frequencies, which is left out, and can change the value by a third or more. The widths and the four-phonon share may be too high, and the conductivity too low, since the crystal has stiff bonds, with phonons up to 987 cm⁻¹, and where such bonds swing, as in a molecular ion, this method can overstate four-phonon scattering.", "A separate calculation of its harmonic spectrum, by frozen waves, found no imaginary mode at its own wavevectors."]}, "run_times": {"this_property": ["Drawing of randomly displaced supercells: 2 s on 4 vCPUs (AMD EPYC).", "r²SCAN single point, 80 runs: from 12 s (36 atoms, 6 k-points) to 25 s (60 atoms, 4 k-points) on 4 vCPUs (AMD EPYC), summing to 25 min.", "r²SCAN single point, 42 runs: from 8 s (48 atoms, 2×2×2 k-mesh) to 14 s (60 atoms, 2×2×2 k-mesh) on 16 vCPUs (AMD EPYC), summing to 7.0 min.", "r²SCAN DFPT permittivity and Born charges with their ground state (12 atoms, 49 k-points, further k-points of its own for the field's response): 10 s on 16 vCPUs (AMD EPYC).", "phono3py and FourPhonon, phonon Boltzmann transport with three-phonon scattering and randomly sampled four-phonon processes, after a fit of force constants to given forces (12 atoms, 729 three-phonon q-points): 3.4 min on 16 vCPUs (AMD EPYC).", "Together these used 4.5 vCPU-hours."]}}